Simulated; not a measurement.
{"formula": "Ni3P", "space_group": "I-4", "property": "relaxed structure and ground state", "method": {"name": "BEEF-vdW", "program": "VASP 6.6.1", "in_general": "The crystal is relaxed with density functional theory in VASP, a plane-wave PAW code, using BEEF-vdW, a nonlocal van der Waals functional that was trained on molecules, solids and surfaces, with spin. DFT starts from a learned potential's guess (PET-MAD or PET-OMat) where that lies near the starting structure, and from the starting structure too where the guess goes far. A few collinear magnetic orders are tried wherever a moment survives, and the relaxation keeps the starting symmetry unless such an order lowers it. All this is at 0 K, for perfectly ordered crystals, without zero-point energy, spin–orbit coupling or a Hubbard U. VASP gives the energies, forces and stresses, and our own optimiser moves the atoms and the cell, with the stress corrected for the finite cutoff."}, "structure": {"cell": {"a": 8.999, "c": 4.403}, "sites": [["Ni", "8g", 0.0325, 0.1347, 0.227], ["Ni", "8g", 0.0775, 0.6121, 0.0077], ["Ni", "8g", 0.1686, 0.7204, 0.4963], ["P", "8g", 0.0481, 0.2145, 0.7309]], "relaxed_in": "BEEF-vdW", "starting_structure": "a measured one from the Crystallography Open Database", "before_relaxation": {"space_group": "I-4", "cell": {"a": 8.95, "c": 4.385}, "sites": [["Ni", "8g", 0.031, 0.1349, 0.222], ["Ni", "8g", 0.0783, 0.6132, 0.002], ["Ni", "8g", 0.1677, 0.7201, 0.5], ["P", "8g", 0.0458, 0.2131, 0.73]]}}, "values": {"volume_Å3_per_atom": 11.14, "density_g_per_cm3": 7.71, "formation_energy_eV_per_atom": -0.412, "band_gap_eV": 0.0, "magnetic_order": "none"}, "measured": ["Measured at an unlisted temperature: a = 8.950 Å and c = 4.385 Å (Skála and Drábek, Mineralogical Magazine, 2003; COD 9011823). The relaxed volume is 1.5% larger. In the measured cell, the relaxed fractional coordinates put every atom within 0.03 Å of its measured place."], "notes_on_the_results": {"notes": ["Relaxed Ni₃P: space group I-4, 16 atoms in the primitive cell, 11.14 Å³ per atom, 7.71 g/cm³", "Neighbours: Ni1 has 4 P at 2.30 to 2.36 Å and 10 Ni at 2.49 to 2.98 Å. Ni2 has 2 P at 2.22 and 2.28 Å and 12 Ni at 2.45 to 2.93 Å. Ni3 has 3 P (1 at 2.23, 1 at 2.28 and 1 at 2.35 Å) and 10 Ni at 2.50 to 2.83 Å. P has 9 Ni at 2.22 to 2.36 Å.", "Formation energy: −0.412 eV per atom, from ferromagnetic fcc Ni (space group Fm-3m) and black P (space group Cmce; measured enthalpies start from red P or else from white P, which lies higher).", "Magnetism: no moments. No lower state came from starting with parallel spins.", "Band gap (BEEF-vdW): none, so it is a metal. The density of states at the Fermi level, averaged over about 0.1 eV, is 0.59 per eV per atom."]}, "run_times": {"this_calculation": ["VASP, BEEF-vdW single point, 4 runs (16 atoms): from 1.8 min (24 k-points, spin-polarised, light settings) to 5.2 min (320 k-points) on 32 vCPUs (AMD EPYC), summing to 13 min.", "The learned potential PET-OMat, finite-difference Hessian to precondition DFT's relaxation (16 atoms): 9 s on 4 vCPUs (AMD EPYC).", "VASP, BEEF-vdW relaxation (16 atoms, 160 k-points, 5 steps): 8.8 min on 32 vCPUs (AMD EPYC).", "VASP, BEEF-vdW single point with band energies (16 atoms, 320 k-points, bands at 101 k-points): 6.2 min on 32 vCPUs (AMD EPYC).", "Together these used 15 vCPU-hours."]}}